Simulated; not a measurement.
{"formula": "La2RhBi4", "space_group": "P-4m2", "property": "relaxed structure and formation energy", "method": {"name": "r²SCAN+rVV10", "program": "dft"}, "notes": ["A learned potential took the relaxation's first steps, and DFT finished it. No distortion of lower symmetry was looked for, except any that an order of spins or orbitals brings, so the crystal may be unstable against one.", "The hull is built from a list of measured and predicted phases of these elements, in the same method. Most of those were relaxed by a learned potential and then loosely by DFT, which in a few left the potential's cell as it was.", "In our tests the cohesive energies of 22 transition metals missed by 0.4 eV per atom on average, and a compound carries its elements' errors in proportion.", "Without spin–orbit coupling, which lowers free atoms of Tl, Pb, Bi and Po, the cohesive energy is too high.", "The states at the Fermi level are averaged over about 0.1 eV.", "A label such as Bi1 counts that element's sites, in the structure's order.", "The formation energy is relative to double hcp La, fcc Rh and rhombohedral Bi.", "Our list of phases has no other structure of this formula, so none was compared."], "values": {"formation_energy_eV_per_atom": -0.765, "energy_above_hull_meV_per_atom": 80, "cohesive_energy_eV_per_atom": 4.26, "band_gap_eV": 0.0, "states_at_fermi_level_per_eV_per_atom": 0.82, "unenhanced_sommerfeld_coefficient_mJ_per_K2_per_mol_of_atoms": 1.94, "density_g_per_cm3": 9.59, "volume_Å3_per_atom": 30.09, "magnetic_order": "none", "formation_energy_with_spin_orbit_eV_per_atom": -0.765, "band_gap_with_spin_orbit_eV": 0.0, "states_at_fermi_level_with_spin_orbit_per_eV_per_atom": 0.78, "dimensions_of_bonding": 3, "is_polar": false, "nearest_neighbours_Å": {"Rh–Bi": 2.67, "La–Rh": 3.23, "Bi–Bi": 3.27}, "neighbours": {"La": "2 Rh at 3.23 Å and 9 Bi (4 at 3.40, 4 at 3.53 and 1 at 3.59 Å)", "Rh": "4 Bi at 2.67 Å and 4 La at 3.23 Å", "Bi1": "4 Bi at 3.27 Å and 4 La at 3.53 Å", "Bi2": "4 Bi at 3.27 Å and 4 La at 3.53 Å", "Bi3": "2 Rh at 2.67 Å (120° apart) and 5 La (4 at 3.40 and 1 at 3.59 Å)"}, "lowest_mixture_of_other_formulas": [{"formula": "LaBi", "space_group": "Fm-3m", "share_of_atoms": 0.571, "formation_energy_eV_per_atom": -1.305, "structure_is_from": "the Materials Project"}, {"formula": "RhBi2", "space_group": "P2_1/c", "share_of_atoms": 0.429, "formation_energy_eV_per_atom": -0.232, "structure_is_from": "the Materials Project"}], "energy_above_that_mixture_meV_per_atom": 80}, "structure": {"cell": {"a": 4.63, "c": 9.824}, "sites": [["La", "2g", 0, 0.5, 0.2291], ["Rh", "1a", 0, 0, 0], ["Bi", "1c", 0.5, 0.5, 0.5], ["Bi", "1d", 0, 0, 0.5], ["Bi", "2g", 0, 0.5, 0.8638]], "relaxed_in": "r²SCAN+rVV10", "before_relaxation": {"source": "a calculated one, made by putting other elements into a structure from the Materials Project or the Crystallography Open Database and relaxing it with the learned potential PET-OMat", "space_group": "P-4m2", "cell": {"a": 4.694, "c": 9.751}, "sites": [["La", "2g", 0, 0.5, 0.2245], ["Rh", "1a", 0, 0, 0], ["Bi", "1c", 0.5, 0.5, 0.5], ["Bi", "1d", 0, 0, 0.5], ["Bi", "2g", 0, 0.5, 0.8586]]}}, "notes_on_the_results": {"notes": ["The values with spin–orbit coupling rest on a further run, with no atom moved. All the others leave it out. The coupling's change in the states at the Fermi level is only rough, above all near a band's edge, since its tetrahedra aren't corrected for the bands' curvature.", "No lower state came from starting with parallel or opposed spins."], "on_the_method": {"known_error": "On compounds with a large volume per atom in our tests, it missed measured formation enthalpies by 0.06 eV per atom and volumes by 1.7% on average. Its competing phases and elements may have used any of our builds. Put on one zero, their energies agreed within 0.13 meV per atom in nine of ten, but about one magnetic run in fifty ended in another state."}}, "run_times": {"relaxation_and_ground_state": ["The learned potential PET-MAD, first guess at the structure, which DFT may not use (7 atoms): 21 s on 4 vCPUs (Intel Xeon).", "r²SCAN+rVV10 single point, 13 runs: from 7 s (7 atoms, 144 k-points, light settings) to 24 s (7 atoms, 144 k-points, spin-polarised, light settings) on 4 vCPUs (AMD EPYC), summing to 3.5 min.", "r²SCAN+rVV10 single point, 2 runs (14 atoms, 72 k-points, spin-polarised, light settings): 14 to 15 s each on 16 vCPUs (AMD EPYC).", "r²SCAN+rVV10 relaxation (7 atoms, 192 k-points, 6 steps): 13 s on 16 vCPUs (AMD EPYC).", "r²SCAN+rVV10 single point with band energies (7 atoms, 216 k-points, bands at 121 k-points): 9 s on 16 vCPUs (AMD EPYC).", "r²SCAN+rVV10 single point with density of states (7 atoms, 147 k-points, 1,176-point k-mesh for the density of states): 12 s on 16 vCPUs (AMD EPYC).", "r²SCAN+rVV10+SOC single point with density of states (7 atoms, 147 k-points, 1,176-point k-mesh for the density of states): 38 s on 16 vCPUs (AMD EPYC).", "Together these used 42 vCPU-minutes."]}}